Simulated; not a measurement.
{"formula": "Lu2MnSe4", "space_group": "Fd-3m", "property": "lattice thermal conductivity", "of": {"temperature_K": 300}, "method": {"name": "the phonons' Boltzmann equation with three-phonon, four-phonon and isotope scattering but none by spins, and wave-like tunnelling between branches, on forces from r²SCAN+rVV10", "program": "The DFT code, phono3py 4.13 and FourPhonon 1.3, with our own scripts for the force constants", "known_error": "In our test of r²SCAN near 300 K on 44 crystals that are bonded in three dimensions, it lay typically 13% above single crystals' measured values and 50% above polycrystals', and one in ten was off by a factor of 2. None of those was a metal or a magnet, or held hydrogen."}, "notes": ["The crystal is taken as perfectly ordered, and any mixing of its elements on one kind of site, as in a solid solution, would usually lower the conductivity, and greatly if their masses differ widely.", "The conductivity is a mean over directions, for the perfect lattice as it is at 0 K, whether or not that survives to this temperature.", "The force constants were fitted to the forces in 22 randomly displaced supercells, with Born charges found by perturbation theory with PBEsol+U, on the crystal as relaxed in that, with a U of 3.9 eV on Mn.", "The strongest bonds set the cubic forces' share, which says little of a loosely held atom.", "The carriers' medians are weighted by the heat that each mode carries, and that of the free path needn't be the product of the other two. These medians follow whichever modes still carry the heat, so more scattering can raise them.", "Branches are counted from the lowest at each wavevector.", "The phonons' mesh has 729 wavevectors, and a listed mode's share of the heat is that of all its equivalent wavevectors together. The modes nearest Γ also stand for the longer waves that the mesh misses, so their shares, and those of the lowest frequencies, depend on the mesh.", "Tunnelling between branches is in the conductivity, and is left out of the shares of the heat and of the medians.", "The heat capacity and the diffusivity too are the vibrations' alone.", "Wavevectors q are in the reciprocal axes of the conventional cell.", "The remaining notes are on the crystal's structure and ground state.", "Without a U, the gap in r²SCAN+rVV10 of a compound with moments on an open d shell can be several times too narrow.", "r²SCAN+rVV10 can choose the wrong magnetic order, or give one to a crystal that really has none."], "structure": {"origin_choice": 2, "cell": {"a": 11.35}, "sites": [["Lu", "16c", 0, 0, 0], ["Mn", "8b", 0.375, 0.375, 0.375], ["Se", "32e", 0.2457, 0.2457, 0.2457]], "relaxed_in": "r²SCAN+rVV10", "starting_structure": "a calculated one from the Materials Project"}, "values": {"conductivity_W_per_m_K": 4.6, "isotopically_pure_conductivity_W_per_m_K": 4.7, "conductivity_in_100_nm_grains_W_per_m_K": 2.3, "frequency_below_which_heat_is_carried_in_100_nm_grains_cm-1": {"50%": 40, "90%": 105}, "percent_of_heat_by_the_lowest_three_branches_in_100_nm_grains": 57, "lattice_thermal_diffusivity_mm2_per_s": 3.0, "isochoric_heat_capacity_MJ_per_m3_K": 1.52, "heat_carriers": {"median_free_path_nm": 110, "median_speed_km_per_s": 1.8, "median_lifetime_ps": 52, "percent_of_heat_capacity_that_carries_half_the_heat": 0.66}, "frequency_below_which_heat_is_carried_cm-1": {"50%": 29, "90%": 70}, "percent_of_heat_by_frequency_cm-1": {"0 to 20": 22, "20 to 40": 48, "40 to 60": 14, "60 to 80": 8, "80 to 100": 2, "100 to 120": 1, "over 120": 4}, "percent_of_heat_by_branch": {"1": 21, "2": 29, "3": 24, "4": 3, "5": 1, "6": 7, "7 to 42": 14}, "modes_that_carry_the_most_heat": [{"branch": 3, "at": "q = (1/9, 1/9, 1/9)", "equivalent_wavevectors": 8, "frequency_cm-1": 22, "speed_km_per_s": 3.9, "lifetime_ps": 150, "percent_of_heat": 10.9}, {"branch": 3, "at": "q = (2/9, 2/9, 0)", "equivalent_wavevectors": 12, "frequency_cm-1": 34, "speed_km_per_s": 3.4, "lifetime_ps": 61, "percent_of_heat": 4.0}, {"branch": 3, "at": "q = (2/9, 0, 0)", "equivalent_wavevectors": 6, "frequency_cm-1": 23, "speed_km_per_s": 3.4, "lifetime_ps": 92, "percent_of_heat": 3.9}, {"branch": 3, "at": "q = (1/3, 1/9, 1/9)", "equivalent_wavevectors": 24, "frequency_cm-1": 39, "speed_km_per_s": 3.1, "lifetime_ps": 36, "percent_of_heat": 3.7}, {"branch": 2, "at": "q = (2/9, 0, 0)", "equivalent_wavevectors": 6, "frequency_cm-1": 13, "speed_km_per_s": 2.0, "lifetime_ps": 260, "percent_of_heat": 3.6}, {"branch": 1, "at": "q = (2/9, 0, 0)", "equivalent_wavevectors": 6, "frequency_cm-1": 13, "speed_km_per_s": 2.0, "lifetime_ps": 260, "percent_of_heat": 3.6}, {"branch": 1, "at": "q = (1/9, 1/9, 1/9)", "equivalent_wavevectors": 8, "frequency_cm-1": 9, "speed_km_per_s": 1.6, "lifetime_ps": 260, "percent_of_heat": 3.5}, {"branch": 2, "at": "q = (1/9, 1/9, 1/9)", "equivalent_wavevectors": 8, "frequency_cm-1": 9, "speed_km_per_s": 1.6, "lifetime_ps": 260, "percent_of_heat": 3.5}], "heat_capacity_weighted_anharmonic_linewidth_percent_of_frequency": 1.2, "cubic_forces_at_classical_thermal_displacements_percent_of_harmonic": 20, "four_phonon_percent_of_heat_carrying_phonons_scattering": 10, "tunnelling_percent_of_conductivity": 4}, "ground_state": {"method": "r²SCAN+rVV10", "program": "dft", "energy_above_hull_meV_per_atom": 9, "magnetic_order": "antiferromagnetic"}, "notes_on_the_results": {"notes": ["The forces are those of the antiferromagnetic state that was calculated, at 0 K. Its spins then have less symmetry than the crystal, so the fit averages the force constants over their domains, and misses the harmonic forces by 0.9%. Heat that the spins carry is left out, and so is their scattering of phonons. That scattering would lower the lattice's part, above all where the spins are disordered. In our test at 300 K, MnF₂, MnO and MnTe, and NiO and Fe₂O₃ with a U, came out at 0.7 to 1.4 times their measured conductivities, but Cr₂O₃ at 3.4 times.", "The conductivity would be 11% higher without four-phonon scattering, and unchanged in the relaxation-time approximation.", "Our own correction for the longest sound waves, which phono3py's mesh samples poorly, gives 14% of the conductivity.", "The grains' walls are taken to scatter every phonon. The conductivity in grains includes 0.17 W/(m K) of tunnelling, which was calculated again with the walls' scattering added to the modes' widths.", "Tunnelling isn't calculated again for the mean values without four-phonon scattering and with one isotope of each element, but is held at 0.18 W/(m K).", "By the fitted force constants, the lowest optical mode at Γ is 44 cm⁻¹, with 69% of its kinetic energy on Lu and 31% on Se; and the lowest mode of the waves that double the cell, at L, is 32 cm⁻¹, moving the atoms mostly across the wavevector, with 56% of its kinetic energy on Lu and 41% on Se. Under 40 cm⁻¹ the fit can be off by tens of cm⁻¹, and can hide a weak instability. A mode can be low because its atoms are heavy, so these shares needn't show which atom is held most loosely.", "A separate calculation of its harmonic spectrum, by frozen waves, found no imaginary mode at its own wavevectors."]}, "run_times": {"this_property": ["Drawing of randomly displaced supercells: 2 s on 4 vCPUs (AMD EPYC).", "r²SCAN+rVV10 single point, 26 runs (spin-polarised): from 46 s (84 atoms, 4 k-points) to 6.9 min (140 atoms, 2×2×2 k-mesh) on 16 vCPUs (AMD EPYC), summing to 60 min.", "PBEsol+U single point (28 atoms, 18 k-points, spin-polarised): 30 s on 4 vCPUs (AMD EPYC).", "PBEsol+U single point (28 atoms, 64 k-points, spin-polarised): 16 s on 16 vCPUs (AMD EPYC).", "PBEsol+U relaxation (28 atoms, 18 k-points, spin-polarised, 4 steps): 19 s on 16 vCPUs (AMD EPYC).", "PBEsol+U single point with band energies, 2 runs (28 atoms, 64 k-points, spin-polarised): 17 s (bands at 5 k-points) and 71 s (bands at 44 k-points) on 16 vCPUs (AMD EPYC).", "PBEsol+U DFPT permittivity and Born charges with their ground state (28 atoms, 36 k-points, further k-points of its own for the field's response, spin-polarised): 3.4 min on 16 vCPUs (AMD EPYC).", "phono3py and FourPhonon, phonon Boltzmann transport with three-phonon scattering and randomly sampled four-phonon processes, after a fit of force constants to given forces (14 atoms, 729 three-phonon q-points): 2.6 min on 16 vCPUs (AMD EPYC).", "Together these used 18 vCPU-hours."]}}